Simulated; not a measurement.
{"material": "amorphous C₄₂Si₃₅H₂₃ at 2.383 g/cm³", "nominal_atomic_percent": {"C": 42.0, "H": 23.0, "Si": 35.0}, "how_its_cells_were_made": "Learned potentials (NEPs) cooled 6 melts of about 122 atoms (starting temperature 3800 to 3900 K) at 8.2 to 33 K/ps, at the stated density. Of several coolings of each, the amorphous one of lowest energy was annealed by the learned potential PET-MAD. The amorphous ones were 6 from the NEP fitted to PBEsol. VASP, in r²SCAN+rVV10 without spin, then relaxed each glass's atoms at 0 K. Springs hindered gas molecules from forming while it was hot. The density is an input. So fast a quench leaves far more dangling bonds than a real film has, and the composition may really crystallise or unmix.", "cell": "Number 4 of 6. One cell's values scatter about the glass's.", "atoms_in_the_cell": {"C": 51, "H": 28, "Si": 43}, "structure": {"method": "A learned potential's quench, last relaxed in r²SCAN+rVV10 by our DFT code.", "cubic_cell_side_angstrom": 10.88, "positions_angstrom": {"C": [[7.03, 1.91, 0.14], [3.99, 8.36, 6.49], [5.24, 9.72, 8.69], [6.09, 8.56, 3.94], [7.08, 1.25, 8.27], [7.69, 6.82, 9.33], [9.46, 10.73, 1.51], [8.53, 9.14, 6.56], [0.78, 8.99, 3.59], [8.31, 2.26, 3.28], [2.45, 9.74, 9.57], [3.49, 10.65, 3.29], [6.38, 0.39, 2.55], [3.61, 5.38, 1.77], [6.84, 3.15, 1.11], [3.44, 5.73, 8.18], [4.3, 1.72, 10.25], [0.17, 1.47, 3.59], [1.72, 3.77, 9.82], [1.72, 3.86, 6.78], [6.07, 7.39, 3.25], [10.1, 4.17, 5.23], [7.99, 4.13, 7.29], [0.66, 6.83, 7.99], [3.62, 0.59, 7.3], [4.92, 8.28, 9.34], [4.45, 0.69, 0.35], [7.23, 9.58, 10.72], [5.88, 6.0, 7.16], [3.96, 4.64, 0.44], [2.15, 6.84, 10.51], [6.18, 6.45, 0.79], [8.46, 9.4, 8.05], [10.17, 3.37, 8.53], [6.0, 10.68, 5.59], [10.03, 6.63, 7.59], [3.46, 8.16, 1.55], [9.79, 7.12, 4.55], [8.7, 5.23, 2.47], [5.05, 3.03, 3.79], [10.28, 5.72, 10.65], [8.74, 10.06, 4.13], [0.77, 6.27, 2.42], [8.83, 1.43, 6.15], [1.52, 10.4, 1.29], [10.4, 8.65, 10.17], [5.93, 4.14, 9.28], [8.95, 7.83, 1.82], [2.34, 2.34, 1.6], [10.21, 3.07, 0.98], [1.79, 6.11, 5.23]], "H": [[3.39, 4.71, 2.6], [4.78, 2.41, 4.65], [2.79, 6.01, 4.77], [1.32, 1.5, 8.23], [1.05, 7.81, 7.65], [9.25, 10.14, 8.29], [2.77, 3.58, 6.65], [1.11, 1.47, 4.16], [6.28, 2.51, 5.95], [5.27, 4.04, 4.14], [2.97, 0.31, 4.1], [3.79, 8.0, 5.49], [0.89, 9.44, 4.59], [4.58, 3.39, 6.99], [9.26, 5.82, 10.23], [4.05, 1.55, 7.02], [7.38, 4.17, 6.39], [0.19, 0.48, 9.97], [6.26, 6.17, 6.16], [1.71, 3.64, 3.96], [8.08, 1.79, 10.72], [4.18, 3.06, 3.12], [0.04, 10.49, 6.05], [2.58, 0.57, 6.97], [0.94, 5.19, 2.58], [2.3, 9.28, 8.58], [7.7, 5.42, 4.94], [9.67, 0.66, 0.79]], "Si": [[7.46, 6.65, 2.16], [4.71, 9.95, 6.83], [8.25, 0.41, 2.83], [2.29, 6.64, 1.43], [9.69, 4.7, 7.18], [8.98, 9.18, 0.54], [8.65, 2.43, 7.81], [1.95, 5.75, 7.12], [3.83, 0.05, 9.09], [6.89, 1.24, 6.35], [3.33, 8.31, 10.45], [9.46, 7.61, 6.21], [0.16, 10.72, 2.52], [9.54, 8.55, 3.4], [4.84, 4.61, 7.79], [9.03, 5.38, 4.28], [4.57, 7.22, 7.76], [7.27, 9.39, 5.15], [9.46, 10.61, 5.77], [6.07, 2.3, 9.47], [9.56, 2.36, 4.63], [2.84, 5.29, 9.85], [9.99, 6.24, 1.53], [1.09, 2.96, 8.26], [7.02, 10.26, 8.91], [2.99, 3.03, 0.09], [2.43, 9.32, 2.5], [3.0, 0.69, 1.63], [0.63, 2.47, 2.0], [8.61, 3.46, 1.84], [5.29, 10.33, 3.78], [0.83, 10.08, 10.41], [10.76, 3.95, 10.33], [0.47, 7.03, 9.89], [1.07, 4.31, 5.13], [9.05, 7.83, 8.87], [4.8, 6.89, 1.98], [0.72, 7.09, 4.07], [6.47, 7.74, 10.29], [6.3, 0.18, 0.71], [7.12, 5.37, 8.4], [5.79, 4.62, 0.21], [6.46, 2.32, 2.8]]}}, "density": {"method": "It's an input.", "g_per_cm3": 2.38}, "pressure": {"method": "The static pressure at that density, in r²SCAN+rVV10 by our DFT code.", "known_error": "It was within 1.5 GPa of VASP's in 19 films. It depends on the quench, and isn't a prediction of a deposited film's stress.", "gpa": -1.2}, "thermal_conductivity": {"method": "Calculated by the harmonic theory of Allen and Feldman, in r²SCAN+rVV10 without spin, by our plane-wave PAW DFT code. That relaxed the cell's atoms again at its volume, to 0.003 eV/Å, and found its force constants by perturbation theory, at 500 eV and the k-point (¼, ¼, ¼). They were interpolated to 4×4×4 wavevectors. The long-ranged forces of the Born charges are left out in this cell, where the filled and empty levels at that k-point, which may be a defect's, lie within 0.5 eV, and the levels there are smeared by 0.05 eV. A mode's diffusivity sums its couplings to the others by the heat flux, and we gave that sum's delta function a Gaussian's standard deviation of 1.8 meV, which is four spacings of the lower half of the modes. The modes have Bose–Einstein statistics, and the structure is frozen at every temperature. Anharmonicity, the long free paths of sound waves, any electrons' heat and a film's interfaces are left out.", "known_error": "It failed its check, and can read far too low. For 17 films of silicon nitride, silicon and carbon at room temperature, it gave a median 0.7 of the measured value, and 0.4 to 1.0 for eight in ten. It told them apart no better than one constant does. Hydrogenated silicon came out at a third of the measured value, and a bulk diamond-like carbon at under a tenth. Three carbon films read 0.8 to 1.5 at room temperature, and 0.4 to 0.9 at 100 K.", "cautions": ["Some of these results are doubtful; see the notes after them."], "at_300_k_w_per_m_k": 0.94, "along_x_y_and_z_at_300_k_w_per_m_k": [0.998, 0.944, 0.879], "by_temperature_w_per_m_k": {"100 K": 0.386, "150 K": 0.597, "200 K": 0.75, "250 K": 0.861, "300 K": 0.94, "400 K": 1.04, "500 K": 1.1, "600 K": 1.14}, "notes_on_the_results": {"cautions": ["In this cell, halving or doubling the Gaussian changes the value at 100 K by 17%."]}}, "run_times": ["r²SCAN+rVV10 relaxation, perturbation theory and Allen–Feldman sums in our DFT code (122 atoms): 604 s on 16 vCPUs (AMD EPYC)."]}